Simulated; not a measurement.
{"formula": "Cs2O", "space_group": "R-3m", "property": "large polarons", "method": {"name": "r²SCAN+rVV10, by Fröhlich's model and Feynman's solution of it, from the band masses, the Born charges and the vibrations at Γ, with the response to a field in r²SCAN", "program": "dft", "known_error": "In our tests on six simple semiconductors and halides, the electrons' coupling lay within 20% of the value that follows from measurements in five (listed by Devreese, arXiv:cond-mat/0004497) and was half of it in CuCl (whose measured phonon we took from memory), and holes, edges of d or f bands and compounds of Pb, Bi or Po weren't tested."}, "notes": ["Masses are in electron masses, at the polar phonons' energy from each band edge, and α is the Fröhlich coupling. The model leaves out short-range forces, which can trap a carrier whatever its α.", "Here k is in the reciprocal vectors of the cell that is given.", "The remaining notes are on the crystal's structure and ground state.", "The gap in r²SCAN+rVV10 is typically 20 to 30% too narrow, by our tests."], "structure": {"cell": {"a": 4.132, "c": 19.421}, "sites": [["Cs", "6c", 0, 0, 0.2553], ["O", "3a", 0, 0, 0]], "relaxed_in": "r²SCAN+rVV10", "starting_structure": "a measured one from the Crystallography Open Database"}, "values": {"electron_frohlich_coupling": 1.71, "electron_polaron_binding_meV": 64, "electron_polaron_mass_m_e": 0.52, "hole_frohlich_coupling": 4.16, "hole_polaron_binding_meV": 163, "hole_polaron_mass_m_e": 6.7, "mean_longitudinal_polar_phonon_meV": 37}, "ground_state": {"method": "r²SCAN+rVV10", "program": "dft", "energy_above_hull_meV_per_atom": 0, "magnetic_order": "none"}, "notes_on_the_results": {"notes": ["ε∞ is 4.10 and ε₀ is 10.8, and 1/ε∞ − 1/ε₀, as a mean over directions, is 0.146. The longitudinal polar modes that screen most lie between 29 and 41 meV.", "Electrons, at Γ: the conductivity mass is 0.38, and α uses ⟨√m⟩² = 0.37. Summed over the polar modes, α is 1.71, and with a mean phonon of 37 meV the length √(ħ/2mω) is 16.7 Å. The polaron is bound by 64.3 meV, and its mass is 0.52.", "Holes, at the zone-boundary point k = (0.5, 0, 0.5): the conductivity mass is 2.4, and α uses ⟨√m⟩² = 2.2. Summed over the polar modes, α is 4.16, and with a mean phonon of 37 meV the length √(ħ/2mω) is 6.9 Å. The polaron is bound by 163 meV, and its mass is 6.7.", "Each band within 0.12 eV of an edge is calculated out to 0.4 Å⁻¹ from it, and interpolated smoothly between the calculated directions. The conductivity mass is from the carriers' mean squared speed in those bands, by Boltzmann's weights. Their kT is set to two fifths of the phonons' energy, so that a parabolic band's current would be carried at that energy.", "For the coupling and the range of masses, a band is taken as a parabola in each direction, which understates α and the polaron's mass where it flattens further out. Where it doesn't reach the phonons' energy, the parabola is fitted where it comes nearest to that, and is rough. In the coupling, a split-off band counts by its Boltzmann factor at 300 K, or is left out if it's over 0.04 eV away and flat in some direction. A polaron's mass is the conductivity mass times the factor that Feynman's whole solution gives for the ellipsoid that best fits its band."]}, "run_times": {"this_property": ["r²SCAN+rVV10 finite-difference Γ-point phonons with their ground state (3 atoms, 196 k-points): 18 s on 4 vCPUs (AMD EPYC).", "r²SCAN DFPT permittivity and Born charges with their ground state (3 atoms, 196 k-points, further k-points of its own for the field's response): 18 s on 4 vCPUs (AMD EPYC).", "r²SCAN+rVV10 single point with band energies, 2 runs (3 atoms, 108 k-points): 7 s (bands at 56 k-points) and 7 s (bands at 98 k-points) on 4 vCPUs (AMD EPYC).", "Together these used 3.3 vCPU-minutes."]}}